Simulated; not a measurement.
{"formula": "Ni4CuN", "space_group": "C2/c", "property": "optical response and colour of a metal", "method": {"name": "r²SCAN", "program": "dft", "known_error": "In our tests on 21 metals, its reflectance near 633 nm missed the measured one by 4 percentage points in the median, but by 19 to 28 in copper, TiN and AuAl₂, and in an earlier test by 38 in VN."}, "notes": ["The spectrum is that of independent particles, without local fields or spin–orbit coupling. The free electrons' damping isn't calculated, but taken as 0.1 eV. The transitions between bands are smeared by 0.1 eV, and their lifetimes, which would smooth peaks and dips, are left out.", "A reflectance is a flat surface's at normal incidence, and the colour is that of its mirror reflection in daylight. They and ε are means over polarisations. The film is free-standing and has that mean ε, and the sunlight is AM1.5G. The sphere is far smaller than the wavelength, and a value for a range is a mean over photon energy.", "The lowest plasmon is taken as the first energy at which ε₁ rises through zero with an ε₂ under 2, or under 5 if that zero is sharp."], "values": {"unscreened_plasma_energy_of_free_electrons_eV": 2.88, "least_unscreened_plasma_energy_over_polarisations_eV": 2.44, "polarisation_of_plasmon_and_onset": "in the direction in which the crystal conducts best", "lowest_plasmon_eV": null, "interband_onset_eV": null, "reflectance_percent": {"450 nm": 50, "550 nm": 55, "633 nm": 58, "650 nm": 59}, "permittivity_at_633_nm": {"ε1": -4.2, "ε2": 19}, "interband_ε2": {"0.5 eV": 84, "0.75 eV": 58, "1 eV": 41, "1.25 eV": 32, "1.5 eV": 26, "2 eV": 19, "3 eV": 11, "5 eV": 6.2}, "plasmonic_quality_−ε1/ε2_at_633_nm": 0.21, "colour_CIELAB": {"L*": 79, "a*": 0, "b*": 5, "C*": 5}, "sunlight_absorbed_by_an_opaque_piece_percent": 40, "daylight_through_a_10_nm_film_percent": 26, "width_of_hyperbolic_range_eV": 0.0, "absorption_of_a_small_sphere_in_water_um2_per_um3": {"400 to 700 nm": 18, "700 to 1350 nm": 5.1}, "mean_interband_ε2_from_800_to_2500_nm": 45}, "structure": {"cell": {"a": 11.273, "b": 4.499, "c": 4.97, "beta": 106.05}, "sites": [["Ni", "8f", 0.0944, 0.0857, 0.9416], ["Ni", "8f", 0.1954, 0.4155, 0.6483], ["Cu", "4e", 0, 0.4031, 0.25], ["N", "4c", 0.25, 0.25, 0]], "relaxed_in": "r²SCAN", "starting_structure": "a calculated one from the Alexandria database"}, "ground_state": {"method": "r²SCAN", "program": "dft", "energy_above_hull_meV_per_atom": 51, "magnetic_order": "none"}, "notes_on_the_results": {"notes": ["The free electrons' plasma energy is 2.88 eV (3.3 along b, 2.8 at 10° from a and 2.4 nearly perpendicular to the ab plane). The plasmon is given for light polarised in the direction in which the crystal conducts best. That polarisation's ε₁ first rises through zero at 6.89 eV, but with an ε₂ of 3.5 that is too damped to count as a plasmon. With such a loss a zero counts only if its width is under a fifth of its energy, and this one's width is 5.38 eV. That polarisation has no plasmon up to 24 eV.", "For light polarised in the direction in which the crystal conducts best, the ε₂ of the transitions between bands is already over 1 at 0.3 eV, the lowest energy that is looked at, so no onset is given.", "At 633 nm, depending on the polarisation, the reflectance runs from 54 to 62%, a contrast of 9 points by the unrounded values.", "The absorption of a small sphere of it in water has no strong, clear peak between 0.5 and 5 eV, but rises to 86 μm² per μm³ by 5 eV. The sphere's plasmon needs ε₁ near −3.5 and a small ε₂.", "From 6.36 eV to 7.67 eV, ε₁ is negative for one polarisation and positive for another, and that is the widest of several such stretches. But to count as hyperbolic it has to be larger in size than ε₂ in both, and no such range is 0.05 eV wide. Within that stretch it comes nearest at 7.20 eV, where ε is −0.57 + 3.3i at 7° from c and 0.89 + 3.7i nearly perpendicular to the bc plane."]}, "run_times": {"this_property": ["r²SCAN single point with independent-particle optics (12 atoms, 512 k-points, 180 bands, k·p interpolation between the k-points): 2.3 min on 16 vCPUs (AMD EPYC)."]}}